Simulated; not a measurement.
{"subject": "Segregation of Cl in place of Si to the coincidence interface of Si-terminated CoSi2(111) with two sheets of graphene", "series": ["Guests in place of Si at the coincidence interface of Si-terminated CoSi2(111) with two sheets of graphene, in which the guest changes", "Cl in place of Si at the interfaces of CoSi2 (fluorite), in which the other material or the faces that meet changes"], "method": "Plane-wave PAW r²SCAN+rVV10, at a cutoff of 510 eV, with no spin–orbit coupling, zero-point energy or entropy. The periodic cell has 192 sites and one guest for every 1.10 nm² of the interface, 11.3 Å from its images. Its size is fixed, and its second interface, whose atoms are held, is 13.9 Å away across the CoSi2. The learned potential PET-MAD proposed forms at the interface from 48 starts. r²SCAN+rVV10 relaxed 4 of those forms, mostly the likeliest to be lowest. The perfect crystal, in a cell of 96 sites, was searched likewise. Throughout, the perfect crystal included, the guest replaces one Si atom. It may prefer another sort of site, which isn't compared here. A guest beside a vacancy wasn't tried, and a large one may lie lower there. Nor was it tried on the sites of the C or inside that, where it may lie lower. Relaxations ran to 0.015 eV/Å, looser than the program's default, on 4 k-points with a Gaussian smearing of 0.25 eV. Each energy is a single point on 27 k-points, at a smearing of 0.15 eV, with a search for lower electronic states, extrapolated to no smearing. In those the program solves a few k-points and interpolates to the rest, which isn't its default, and the search's trials take a coarser mesh. The other cells' meshes are about as dense. The other methods are such single points on r²SCAN+rVV10's lowest structures, scaled to their own volume of CoSi2: rev-vdW-DF2 (390 eV, lengths × 1.0081) and RPBE+D4 (390 eV, lengths × 0.994). Neighbours are an element's atoms up to 1.25 times as far as its nearest. A segregation energy is a form's energy less that of the guest's lowest form in the perfect crystal, so a negative one means that the interface binds it. The perfect crystal's lowest form was also relaxed in r²SCAN in a cell of 324 sites. That changes its lowest energy by -0.10 eV in r²SCAN, and the segregation energies count from there. r²SCAN+rVV10, rev-vdW-DF2 and RPBE+D4 take r²SCAN's change. Whether the guest would dissolve or precipitate isn't tested.", "known_errors": "In our tests on 6 cases at interfaces, twice the area moved the lowest segregation energy by 0.04 eV on average (8% of the mean size, and at most 0.11 eV), and the change in the work of separation by 0.07 eV on average (8% of the mean size, and at most 0.18 eV). Harder searches on other potentials found a form over 0.05 eV lower, in the bulk or at the interface, in none of 20 random cases, and on the faces in 4 of 20. None of those tests had a compound wire or SiO2. ", "lab_check": "Too few measurements could be compared to pass or fail our segregation energies at interfaces. Against the only one, a loosely measured enthalpy at Al's interface with Al₂O₃, r²SCAN bound the guest too weakly, by 57% of the measured size.", "clean_interface": {"method": "r²SCAN+rVV10", "surface_cells_of_wire_and_partner": [3, 7], "angle_between_their_shortest_lattice_vectors_deg": 10.9, "wire_strain_percent": 0, "partner_principal_strains_percent": [0.1, 0.1], "wire_thickness_A": 13.9, "partner_thickness_A": 6.7, "wire_atoms_in_a_full_layer": 27, "wire_atoms_added_at_the_interface": 0, "wires_outer_layers": [{"atoms": 27, "spacing_from_the_partners_first_layer_A": 4.1}], "pairs_across_the_interface": {"Co-C": {"shortest_A": 4.15}, "Si-C": {"shortest_A": 3.4}}, "a_layer_of_the_wire": "It has 3 planes, over which its values are means. The outermost plane is 3.41 Å from the partner's first layer.", "work_of_separation_J_m2": 0.4, "work_of_parting_one_layer_within_the_wire_J_m2": 3.67, "found_by": "learned potentials' searches over translations and the number of the wire's formula units, with the lowest forms relaxed in r²SCAN+rVV10. The orientation and termination were chosen, and the interface was kept sharp."}, "in_the_perfect_crystal": [{"form": "in place of Si", "r²SCAN+rVV10": {"site_without_the_guest": {"neighbours": "4 Co at a mean 2.30 Å and 6 Si at a mean 2.65 Å", "Voronoi_volume_A3": 13.4}, "guest_to_neighbours_A": {"Co": [2.25, 2.25, 2.25, 2.25], "Si": [2.78, 2.79, 2.79, 2.79, 2.79, 2.79]}, "guest_Voronoi_volume_A3": 14.2, "largest_move_of_the_host_A": 0.14, "guest_Bader_charge_e": -0.56}}], "at_the_interface": [{"form": "in place of Si, 1.7 Å from the plane", "such_places_per_nm2": 2.73, "r²SCAN+rVV10": {"site_without_the_guest": {"neighbours": "3 Co at a mean 2.26 Å and 3 Si at a mean 2.59 Å", "Voronoi_volume_A3": 19.1}, "guest_off_that_site_A": 0.57, "guest_to_neighbours_A": {"Co": [2.36, 2.36, 2.36], "Si": [3.05, 3.06, 3.06, 3.82, 3.82, 3.82], "C": [3.2, 3.21, 3.22, 3.22, 3.23, 3.24, 4.0]}, "guest_Voronoi_volume_A3": 20.5, "largest_move_of_the_host_A": 0.15, "guest_Bader_charge_e": -0.52, "segregation_energy_eV": -3.33}}, {"form": "in place of Si, 1.7 Å from the plane (the roomiest site)", "such_places_per_nm2": 2.73, "r²SCAN+rVV10": {"site_without_the_guest": {"neighbours": "3 Co at a mean 2.26 Å and 3 Si at a mean 2.59 Å", "Voronoi_volume_A3": 19.4}, "guest_off_that_site_A": 0.55, "guest_to_neighbours_A": {"Co": [2.35, 2.35, 2.36], "C": [2.95, 3.24, 3.25, 3.26], "Si": [3.05, 3.05, 3.05]}, "guest_Voronoi_volume_A3": 20.9, "largest_move_of_the_host_A": 0.15, "guest_Bader_charge_e": -0.52, "segregation_energy_eV": -3.3}}, {"form": "in place of Si, 1.7 Å from the plane", "such_places_per_nm2": 2.73, "r²SCAN+rVV10": {"site_without_the_guest": {"neighbours": "3 Co at a mean 2.27 Å and 3 Si at a mean 2.59 Å", "Voronoi_volume_A3": 19.3}, "guest_off_that_site_A": 0.55, "guest_to_neighbours_A": {"Co": [2.35, 2.36, 2.36], "C": [2.96, 3.22, 3.25, 3.29], "Si": [3.05, 3.05, 3.05]}, "guest_Voronoi_volume_A3": 20.9, "largest_move_of_the_host_A": 0.15, "guest_Bader_charge_e": -0.52, "segregation_energy_eV": -3.29}}, {"form": "in place of Si, 3.1 Å from the plane (the tightest site)", "such_places_per_nm2": 8.2, "r²SCAN+rVV10": {"site_without_the_guest": {"neighbours": "4 Co at a mean 2.30 Å and 6 Si at a mean 2.62 Å", "Voronoi_volume_A3": 13.1}, "guest_to_neighbours_A": {"Co": [2.22, 2.23, 2.23, 2.23], "Si": [2.79, 2.79, 2.79, 2.8, 2.8, 2.8]}, "guest_Voronoi_volume_A3": 14.1, "largest_move_of_the_host_A": 0.24, "guest_Bader_charge_e": -0.57, "segregation_energy_eV": -0.25}}], "lowest_form": {"segregation_energy_eV": {"r²SCAN+rVV10": -3.33, "rev-vdW-DF2": -2.85, "RPBE+D4": -3.54}, "agreement": "The methods agree on the sign. In r²SCAN+rVV10, rev-vdW-DF2 and RPBE+D4 the interface binds the guest. They span 0.69 eV, or 19% of the largest."}, "cohesion": {"method": "The cell is parted between its two materials by 13 Å of vacuum, with a dipole correction, and relaxed. The change in the work of separation is the guest's energy on the faces less that in its lowest form at the interface (Rice and Wang's measure), so a positive one strengthens it and a negative one embrittles it. This is ideal brittle parting, with no plasticity, and it matters only as far as the guest gathers there. r²SCAN+rVV10 relaxed 1 of the potential's forms on the faces. The two materials stay joined at the cell's second interface.", "lab_check": "This sort missed its lab check, of the sign of a guest's effect on adhesion. With the guest in the lowest form that counted on either face, r²SCAN (in some cases r²SCAN+rVV10) had the right sign in 12 of 13 cases where it lowers a measured adhesion, and in 6 of 11 where it raises one (3 of 11 before we found values on oxides' faces unsound, and stopped counting them). With the guest kept on the wire's face those were 9 of 13 and 9 of 11. Most of the measurements are loose, and a bare face can be far more reactive than a real one.", "with_the_guest_on_the_face_of_the_wire": {"form": "in place of Si, 0.7 Å beyond the outermost plane of the face of CoSi2", "r²SCAN+rVV10": {"site_without_the_guest": {"neighbours": "3 Co at a mean 2.27 Å and 3 Si at a mean 2.60 Å"}, "guest_off_that_site_A": 0.73, "guest_to_neighbours_A": {"Co": [2.42, 2.42, 2.42], "Si": [3.17, 3.17, 3.17, 3.85, 3.85, 3.85, 3.85, 3.85, 3.85]}, "largest_move_of_the_host_A": 0.18, "guest_Bader_charge_e": -0.53, "change_in_work_function_eV": -0.1, "segregation_energy_eV": -3.47}, "change_in_work_of_separation_eV_per_guest": {"r²SCAN+rVV10": -0.14, "rev-vdW-DF2": -0.12, "RPBE+D4": -0.18}, "at_this_coverage": {"r²SCAN+rVV10": {"J_m2": -0.02, "percent_of_the_clean_work": -5.1}}, "agreement": "The methods agree on the sign. In r²SCAN+rVV10, rev-vdW-DF2 and RPBE+D4 it lowers the work of this parting, which may not be the easiest. They span 0.06 eV, or 33% of the largest."}, "with_the_guest_on_the_face_of_the_other_material": "No form there counted, so there's no value, though that parting may be the easier one."}, "structure": {"about": "The lowest form at the interface, relaxed in r²SCAN+rVV10, in Å, from the guest outwards. The interface is normal to z.", "cell": [[5.63, 9.751, 0.0], [-11.259, 0.0, 0.0], [0.0, 0.0, 20.642]], "atoms": "Cl 0.00 0.00 0.00; Co 0.00 -2.03 -1.20; Co 1.76 1.02 -1.20; Co -1.76 1.02 -1.20; Si 1.93 -1.12 -2.08; Si -1.94 -1.12 -2.08; Si 0.00 2.23 -2.08; C 0.27 1.35 2.89; C -1.07 0.89 2.89; C 1.35 0.42 2.89; C -1.34 -0.51 2.89; C 1.08 -0.97 2.89; C -0.26 -1.44 2.89; Si 1.88 -3.27 -0.60; Si -1.88 -3.27 -0.60; Si 3.77 0.01 -0.60; Si 1.89 3.26 -0.60; Si -1.89 3.26 -0.60; Si -3.77 0.00 -0.60; C 0.54 2.74 2.86; C -2.14 1.81 2.86; C 2.69 0.89 2.86; C -2.68 -0.97 2.86; C 2.15 -1.90 2.86; C -0.53 -2.83 2.86; Si 0.00 -2.14 -3.51; Si 1.86 1.08 -3.51; Si -1.86 1.08 -3.51; Co 3.75 -2.16 -1.25; Co 0.00 4.33 -1.24; Co -3.75 -2.16 -1.25; C -0.53 3.67 2.85; C 1.88 3.21 2.84; C -1.87 3.21 2.85; Si 0.00 -4.26 -1.96; C 2.95 2.28 2.84; Si -3.69 2.13 -1.96; C -3.48 1.35 2.84; Si 3.69 2.13 -1.96; C -3.75 -0.04 2.84; C 3.76 -0.04 2.85; C 3.49 -1.44 2.85; C -2.94 -2.36 2.85; C 1.88 -3.29 2.84; C -1.87 -3.29 2.85; C 0.54 -3.76 2.84; Co 1.87 -1.08 -4.33; Co -1.88 -1.08 -4.33; Co 0.00 2.17 -4.33; Si 0.00 0.00 -5.07; Si 3.76 -2.17 -3.54; Si -3.76 -2.17 -3.54; Si 0.00 4.34 -3.54; C -2.94 4.14 2.84; C 2.15 4.60 2.84; C 4.29 2.74 2.83; C -5.09 -0.51 2.83; C 5.10 0.42 2.84; C -4.28 -2.83 2.84; Co 5.63 1.09 -1.24; Co 3.76 4.33 -1.24; C 2.95 -4.22 2.83; C -2.14 -4.69 2.84; Co 0.00 -4.31 -4.27; Si -5.63 -1.09 -2.00; Si -3.76 -4.33 -2.00; Co 3.74 2.16 -4.27; Co -3.74 2.16 -4.27; C 0.01 0.02 6.19; Si 1.88 -3.25 -5.04; Si -1.88 -3.25 -5.04; Si 3.76 0.01 -5.04; Si -3.76 0.00 -5.04; Si -1.88 3.26 -5.04; Si 1.88 3.26 -5.04; C 5.37 1.81 2.83; C -1.33 -0.45 6.19; C 1.08 -0.91 6.19; C -5.36 -1.90 2.84; C 0.28 1.41 6.19; Si -5.63 -3.25 -0.57; Si 5.63 3.25 -0.63; C -1.60 -1.84 6.18; C 0.81 -2.31 6.19; C -2.40 0.48 6.19; C 2.42 -0.45 6.18; C -0.80 2.34 6.18; C 1.62 1.87 6.19; Si 5.63 1.09 -3.52; Si 3.75 4.34 -3.52; C 4.56 4.14 2.83; C -0.53 -2.77 6.18; C -2.14 1.87 6.18; C 2.69 0.94 6.18; C -4.55 -4.22 2.84; Si -1.86 -1.07 -6.62; Si 1.88 -1.07 -6.62; Si 0.01 2.18 -6.62; Co -3.75 -4.33 -4.30; Co -5.63 -1.08 -4.30; C -2.94 -2.31 6.18; C 1.88 -3.24 6.19; C -3.75 0.02 6.19; C 3.49 -1.38 6.18; C -0.53 3.73 6.18; C 1.88 3.27 6.19; Co 0.01 0.01 -7.36; C -0.80 -4.16 6.18; C -4.01 -1.38 6.19; C 3.22 -2.77 6.19; C -3.21 2.80 6.18; C 4.03 1.41 6.18; C 0.81 4.19 6.19; C 6.71 2.28 2.83; C -6.70 -2.36 2.84; Si 0.01 -4.32 -6.58; Si -3.75 2.18 -6.58; C -3.21 -3.70 6.18; Si 3.76 2.18 -6.58; C 1.62 -4.63 6.19; C -4.82 0.94 6.19; C 4.83 -0.91 6.18; C -1.60 4.66 6.18; C 3.23 3.73 6.19; C 5.90 4.60 2.83; C -2.14 -4.63 6.18; C -2.94 4.19 6.18; C 5.10 0.48 6.18; C 4.30 2.80 6.19; C -5.89 -4.69 2.84; Si 5.63 3.25 -5.01; Si -5.63 -3.25 -5.05; Co -1.87 -3.24 -7.33; Co -3.75 0.02 -7.33; Co 1.88 -3.24 -7.33; Co -1.87 3.26 -7.33; Co 3.76 0.02 -7.34; Co 1.89 3.26 -7.33; C 6.98 3.67 2.83; C -5.35 -1.84 6.19; Si 0.01 -2.16 -8.11; Si -1.87 1.10 -8.11; Si 1.89 1.10 -8.11; C -6.96 -3.76 2.84; Si -3.75 -4.32 -6.60; C -4.55 -4.16 6.19; Si -5.62 -1.07 -6.60; Co 7.50 4.33 -1.24; Si -7.50 -4.33 -1.99; C -5.62 -3.24 6.19; C 5.64 3.27 6.19; Si -3.74 -2.15 -8.11; Si 3.76 -2.15 -8.11; Si 0.01 4.35 -8.11; Si 7.50 4.33 -3.52; C 6.71 2.34 6.19; Si 0.01 0.02 -9.63; Co -7.51 -4.33 -4.30; C 5.91 4.66 6.19; Co -5.62 -3.24 -7.34; Co 5.64 3.26 -7.32; Si -1.87 -1.07 9.59; Si 1.88 -1.07 9.59; Si 0.01 2.18 9.59; Si 5.64 1.10 -8.11; Si 3.77 4.34 -8.11; C -6.96 -3.70 6.19; Si -1.87 -3.24 -9.63; Si 1.88 -3.24 -9.63; Si -3.75 0.02 -9.63; Si 3.76 0.02 -9.63; Si -1.87 3.27 -9.63; Si 1.88 3.27 -9.63; Co 0.01 -2.15 10.25; Co -1.87 1.10 10.25; Co 1.89 1.10 10.25; Si 0.01 -4.32 9.59; Si -3.75 2.18 9.59; Si 3.76 2.18 9.59; Si -7.50 -4.32 -6.60; Co -3.74 -2.15 10.25; Co 3.76 -2.15 10.25; Co 0.01 4.35 10.25; Si -3.75 -4.32 9.59; Si -5.62 -1.07 9.59; Si -5.62 -3.24 -9.63; Si 5.64 3.27 -9.63; Co 5.64 1.10 10.25; Co 3.76 4.35 10.25; Si 7.51 4.34 -8.11; Si -7.50 -4.32 9.59; Co 7.52 4.35 10.25"}, "run_times": ["r²SCAN+rVV10 stresses of the perfect crystal, for its lattice, in the DFT code (3 atoms): 8 s on 16 vCPUs (AMD EPYC).", "relaxations with the learned potential PET-MAD, which propose the guest's sites, 3 runs (96 to 192 atoms): 56 to 220 s each on 16 vCPUs (AMD EPYC, Intel Xeon).", "r²SCAN+rVV10 relaxation, 11 runs (96 to 192 atoms): 94 to 3,690 s each on 8 vCPUs (AMD EPYC, Intel Xeon).", "r²SCAN+rVV10 single point, with a search for lower electronic states, in the DFT code, 2 runs (96 atoms): 426 to 682 s each on 8 vCPUs (AMD EPYC, Intel Xeon).", "rev-vdW-DF2 stresses of the perfect crystal, for its lattice, in the DFT code (3 atoms): 11 s on 16 vCPUs (AMD EPYC).", "rev-vdW-DF2 single point, with a search for lower electronic states, in the DFT code, 2 runs (96 atoms): 241 to 304 s each on 8 vCPUs (AMD EPYC, Intel Xeon).", "RPBE+D4 stresses of the perfect crystal, for its lattice, in the DFT code (3 atoms): 8 s on 16 vCPUs (AMD EPYC).", "RPBE+D4 single point, with a search for lower electronic states, in the DFT code, 2 runs (96 atoms): 206 to 208 s each on 8 vCPUs (AMD EPYC, Intel Xeon).", "r²SCAN+rVV10 single point, with a search for lower electronic states, in the DFT code, 5 runs (192 atoms): 646 to 784 s each on 16 vCPUs (AMD EPYC, Intel Xeon).", "rev-vdW-DF2 single point, with a search for lower electronic states, in the DFT code (192 atoms): 623 s on 16 vCPUs (Intel Xeon).", "rev-vdW-DF2 single point, with a search for lower electronic states, in the DFT code, 2 runs (192 atoms): 21 to 27 s each on one H200.", "RPBE+D4 single point, with a search for lower electronic states, in the DFT code (192 atoms): 369 s on 16 vCPUs (Intel Xeon).", "RPBE+D4 single point, with a search for lower electronic states, in the DFT code, 2 runs (192 atoms): 22 to 26 s each on one H200.", "r²SCAN+rVV10 single point, with a search for lower electronic states, in the DFT code (192 atoms): 79 s on one H200.", "r²SCAN+rVV10 single point, with a search for lower electronic states, in the DFT code (192 atoms): 98 s on one H100.", "rev-vdW-DF2 single point, with a search for lower electronic states, in the DFT code (192 atoms): 46 s on one H100.", "RPBE+D4 single point, with a search for lower electronic states, in the DFT code (192 atoms): 26 s on one H100.", "r²SCAN relaxation (96 atoms): 60 s on 8 vCPUs (AMD EPYC).", "r²SCAN single point, with a search for lower electronic states, in the DFT code, 2 runs (96 atoms): 323 to 340 s each on 8 vCPUs (AMD EPYC).", "r²SCAN relaxation (324 atoms): 14 s on one H100.", "r²SCAN single point, with a search for lower electronic states, in the DFT code, 2 runs (324 atoms): 81 to 93 s each on one H100."]}